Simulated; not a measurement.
{"formula": "Cs3Mg2PuBr9", "space_group": "P-3m1", "property": "magnetic ground state among collinear orders", "method": {"name": "r²SCAN+rVV10", "program": "dft", "known_error": "On compounds of Ce, Yb and the actinides in our tests, it told rightly whether a magnet has a net moment or is an antiferromagnet in 29 of 41, and gave moments to 30 of 43 that have no magnetic order."}, "notes": ["The moments are spins alone, and a site's is that within a sphere whose radius is about 0.4 of its atom's shortest bond.", "The values with spin–orbit coupling rest on a further run, with no atom moved and the spins started along c. All the others leave it out. A small change in an actinide's spin doesn't show that the coupling matters little.", "The polarisation is averaged over about 0.1 eV.", "A partly filled 5f shell has several states in r²SCAN, and a calculation can end in one that is up to 0.1 eV per atom above the lowest, with another gap and another ranking of the magnetic orders. In our tests, r²SCAN's volumes for metals with moments on plutonium ran from 6% too small to 10% too large. In our tests, r²SCAN put plutonium's dihalides, Pu₂Cl₅ and Pu₂Br₅ 50 to 150 meV per atom below mixtures of the metal and the trihalide. That is doubtful, since a study of the phase diagram of Pu and PuCl₃ found no lower chloride (Los Alamos report LADC-5728).", "The moments on plutonium are the spins alone, without the orbital moment, which opposes the spin and is usually as large or larger. The real moments on plutonium, and their order, may be quite different, and in many such metals they vanish. With five 5f electrons plutonium's real moment is about 1 μB at most, and with six it is zero, so a larger spin here doesn't mean a larger real moment.", "Without a U, r²SCAN+rVV10 can turn an insulating oxide or halide with moments into a metal.", "r²SCAN+rVV10 can give a metal moments that are too large, or that the real one lacks, and can choose the wrong order."], "caution": "Some of these results are doubtful; see the notes after them.", "values": {"magnetic_order": "ferromagnetic", "kind_of_order_is_decided_in_this_method": false, "net_moment_μB_per_formula_unit": 6.0, "magnetisation_T": 0.14, "site_moments_μB": {"Pu": 5.49}, "spin_polarisation_at_fermi_level_percent": 90, "with_spin_orbit": {"sizes_of_spin_moments_μB": {"Pu": 5.3}, "net_spin_moment_μB_per_formula_unit": 5.81}, "without_it_on_the_same_k_points": {"sizes_of_spin_moments_μB": {"Pu": 5.48}, "net_spin_moment_μB_per_formula_unit": 6.0}, "list_of_orders_from_another_structure_or_filling": [{"order": "parallel spins", "energy_meV_per_magnetic_atom": 0}, {"order": "spins opposed in none of the Pu–Pu pairs at 7.78 Å and all at 9.58 Å", "energy_meV_per_magnetic_atom": 2.2}, {"order": "spins opposed in 2/3 of the Pu–Pu pairs at 7.78 Å and all at 9.58 Å", "energy_meV_per_magnetic_atom": 3.3}, {"order": "spins opposed in 2/3 of the Pu–Pu pairs at 7.78 Å and none at 9.58 Å", "energy_meV_per_magnetic_atom": 9.9}]}, "structure": {"cell": {"a": 7.78, "c": 9.582}, "sites": [["Cs", "1a", 0, 0, 0], ["Cs", "2d", "1/3", "2/3", 0.3297], ["Mg", "2d", "1/3", "2/3", 0.8456], ["Pu", "1b", 0, 0, 0.5], ["Br", "3e", 0.5, 0, 0], ["Br", "6i", 0.1753, 0.8247, 0.6809]], "relaxed_in": "r²SCAN+rVV10", "starting_structure": "a calculated one from the Alexandria database"}, "ground_state": {"method": "r²SCAN+rVV10", "program": "dft", "energy_above_hull_meV_per_atom": 31}, "notes_on_the_results": {"notes": ["By their coarse meshes of k-points, the list's energies can be several meV off.", "The runs in the list of orders had another structure, spin state or filling of the orbitals than the ground state, so their energies don't measure the coupling of its spins.", "The magnetic order is undecided, since the lowest states are too close to rank with confidence. One of them has opposed spins and no net moment, and the values are for another.", "This is the lowest state found from ten collinear starts. The list's distances and energies, per Pu, are from rougher runs with fewer k-points, on one structure close to the final one. With the two compared states relaxed and with the full k-points, the best other state lies 1.3 meV per Pu higher.", "Parallel spins gain 145 meV per Pu on leaving the crystal's symmetry, under which the electrons share a degenerate level's orbitals equally. That comes from filling some of those orbitals rather than others, together with the distortion, and mostly from the filling if the atoms hardly move.", "Spin–orbit coupling, which the search of orders leaves out, splits an f shell's levels by itself, so the real crystal may gain nothing by distorting.", "The minority spin has a gap of 4.41 eV, with the Fermi level within 0.05 eV of its upper edge. DFT can miss strong correlation in the 5f bands of plutonium, so the real states at the Fermi level may be quite different.", "Spin–orbit coupling takes the ground state's density of states at the Fermi level from 0.05 to 0.00 per eV per atom."]}}